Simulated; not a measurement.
{"formula": "MgGeN2", "space_group": "Cm", "property": "spin–orbit splittings at the band edges", "method": {"name": "r²SCAN with spin–orbit coupling", "program": "dft", "known_error": "In our tests on 11 semiconductors with no atom heavier than tellurium, r²SCAN's split-off energies were typically 5% under the measured ones (in Carrier and Wei, arXiv:cond-mat/0403409), while its gaps are usually too narrow, and its spin splittings have had only one test against measurement (Sakano et al., arXiv:1205.3005)."}, "notes": ["The bands, and so the gap, were made self-consistent with spin–orbit coupling, with no atom moved.", "Coordinates of k are in the reciprocal axes of the conventional cell.", "The remaining notes are on the crystal's structure and ground state.", "The gap in r²SCAN is typically 20 to 30% too narrow, by our tests."], "values": {"r²SCAN_gap_without_the_coupling_eV": 1.92, "r²SCAN_gap_with_the_coupling_eV": 1.92, "valence_top_at": "near k = (1, 0, −0.42)", "conduction_bottom_at": "Γ", "valence_spin_splitting_meV": 0, "valence_spin_splitting_coefficient_α_eV_Å": "under 0.05", "conduction_spin_splitting_meV": 0, "conduction_spin_splitting_coefficient_α_eV_Å": "under 0.05"}, "measured": ["Measured on MgGeN2 (Pna21): band gap 4.28 eV (film, optical transmittance)."], "structure": {"cell": {"a": 10.547, "b": 3.149, "c": 5.738, "beta": 98.56}, "sites": [["Mg", "2a", 0, 0, 0], ["Mg", "2a", 0.2491, 0, 0.7536], ["Ge", "2a", 0.4955, 0, 0.5144], ["Ge", "2a", 0.7463, 0, 0.2661], ["N", "2a", 0.2004, 0, 0.0944], ["N", "2a", 0.4428, 0, 0.7956], ["N", "2a", 0.6728, 0, 0.5405], ["N", "2a", 0.9296, 0, 0.3325]], "relaxed_in": "r²SCAN", "starting_structure": "a calculated one from the Alexandria database"}, "ground_state": {"method": "r²SCAN", "program": "dft", "energy_above_hull_meV_per_atom": 99, "magnetic_order": "none"}, "notes_on_the_results": {"notes": ["Without the coupling, neither edge is a threefold level that lies clear of the other bands, so no split-off energy is given.", "Spins at the valence edge: the band's two branches lie within 1 meV of each other. Near the zone-boundary point k = (1, 0, −0.5) they have no splitting that is linear in k, or one with a coefficient under 0.05 eV Å.", "Spins at the conduction edge: the band's two branches lie within 1 meV of each other. Near Γ they have no splitting that is linear in k, or one with a coefficient under 0.05 eV Å. The fit gives about 0.027, which is too small to be resolved here.", "The remaining notes are on the crystal's structure and ground state.", "The crystal lies 99 meV per atom above another structure of this formula, one from the Materials Project in space group Pna2_1."]}, "run_times": {"this_property": ["r²SCAN+SOC single point with band energies (8 atoms, 96 k-points, with a search for the band edges over many further k-points): 14 s on 16 vCPUs (AMD EPYC)."]}}